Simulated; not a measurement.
{"formula": "YSF", "space_group": "P4/nmm", "property": "point defect", "of": {"defect": "Mn on Y's site"}, "method": {"name": "HSE06 supercell at one k-point, with the atoms held where r²SCAN left them after a search in PBEsol, and corrected for its size", "program": "VASP 6.6.1, with our DFT code for the band gap and the permittivities, and pydefect 0.10.1 for the correction", "known_error": "Twelve levels of V to Ni in five semiconductors, none an oxide or halide, lay 0.2 eV too near the valence band on average and up to 0.75."}, "notes": ["Charges from +5 to −2 were calculated, in a supercell of 48 atoms whose images lie 10.2 Å apart. There, at one mean-value k-point, away from Γ, VASP relaxed 46 defect structures with PBEsol, and then, with r²SCAN, the best at each charge that the defect held. A relaxation stops, often at its first step in the second functional, once it is predicted to gain under 4 meV more in the first or 8 meV in the second, and that gain is counted. One that runs out of steps may have up to 50 meV left. The size correction (after Kumagai and Oba) uses a static permittivity of 14.4 to 16.1 by axis.", "Only the nearest neighbours are listed, so longer bonds may be left out.", "The remaining notes are on the crystal's structure and ground state.", "The gap in r²SCAN is typically 20 to 30% too narrow, by our tests."], "caution": "Some of these results are doubtful; see the notes after them.", "values": {"host_band_gap_eV": 2.28}, "structure": {"origin_choice": 2, "cell": {"a": 3.777, "c": 6.822}, "sites": [["Y", "2c", 0.25, 0.25, 0.227], ["S", "2c", 0.25, 0.25, 0.6457], ["F", "2a", 0.75, 0.25, 0]], "relaxed_in": "r²SCAN", "starting_structure": "a calculated one from the Materials Project"}, "ground_state": {"method": "r²SCAN", "program": "our DFT code", "energy_above_hull_meV_per_atom": 0, "magnetic_order": "none"}, "notes_on_the_results": {"notes": ["VASP then ran HSE06 on ten of the defect's structures and on the perfect cell, with the atoms held. Those are the states that were stable in r²SCAN or might become so, with any other spin that lay lowest in PBEsol but that neither of the two could hold, and the hybrid hasn't tested any other charge. The valence-band top is the perfect cell's highest level, moved by r²SCAN's step from its k-point to the true top, and the gap of 2.3 eV is HSE06's by our DFT code.", "As the Fermi level rises through the gap, the defect's charge seems to go from +5 to 0, then −1. (+5/0) isn't settled: at a charge of +4, a further electron may well be held like the one before it, but this method can't show by how much. Whatever that state's energy, the charges +5 and +3 cross 0.64 eV above the valence-band top and 1.64 eV below the conduction-band bottom. The charge of 0 may not be stable at all, since the state at a charge of +2 may lie lower. (0/−1) isn't settled, and came out 0.58 eV above the valence-band top and 1.70 eV below the conduction-band bottom.", "Counting from the valence-band top, the study from r²SCAN's energies, in the same gap, has (+5/+1) unsettled at 0.26 eV; (+1/0) at 0.49 eV; (0/−1) at 0.88 eV. Not all of that study's levels are settled.", "At a charge of +5, with three unpaired electrons and 84% of the atoms' spin on one Mn, it has 5 S at 2.22 to 2.55 Å, where Y had 4 F at 2.44 Å and 5 S at 2.81 to 2.86 Å (of which 4 F are now 3.08 to 3.73 Å away), and lies 0.9 Å off the site, and two S have formed a bond of 2.11 Å. At a charge of 0, with four unpaired electrons and 91% of the atoms' spin on one Mn, it has 5 S at 2.36 to 2.52 Å, where Y had 4 F at 2.44 Å and 5 S at 2.81 to 2.86 Å (of which 4 F are now 3.16 Å away), and lies 0.7 Å off the site. At a charge of −1, with five unpaired electrons and 96% of the atoms' spin on one Mn, it has 5 S at 2.47 to 2.66 Å and 4 F at 2.93 Å, where Y had 4 F at 2.44 Å and 5 S at 2.81 to 2.86 Å, and lies 0.5 Å off the site.", "In HSE06 some of the charge is in a band at a charge of −2, so that state is left out.", "Where Mn has a partly filled d or f shell, its levels are less sure, since its structures and spins come from semilocal functionals, and a hybrid too can misplace such a shell. At a charge of +5 the correction for the cell's size is 1.1 eV. It takes the charge as a point, and hasn't been tested here at so high a charge, so what rests on that state is less sure than usual.", "These further numbers aren't settled. Another state at a charge of +2 isn't counted, since some of the charge is in a band. Another state at a charge of +4 isn't counted, since a carrier is held only weakly or loosely, and a distortion that wasn't calculated might trap it. If they are counted, then by HSE06's own states, at +5, +4, +3, +2, +1, 0, −1 and −2, (+5/0) lies 0.37 eV above the valence-band top, the metastable (+3/+2) lies 0.59 eV above the valence-band top, the metastable (+5/+4) lies 0.02 eV below the conduction-band bottom and the uncounted state at a charge of +4 misses being stable by 1.89 eV. The energy of so spread a hole depends on the cell. At its one k-point, the perfect crystal's highest filled level lies 0.13 eV below the valence-band top, and the hole gains up to 0.17 eV by exchange with itself.", "The remaining notes are on the crystal's structure and ground state.", "Only estimates put some other structures of this formula higher, so one may still be lower. They rest partly on a stored DFT result in our DFT code's r²SCAN, and partly on a structure that a learned potential relaxed, and DFT didn't."]}, "run_times": {"this_property": ["Our DFT code, r²SCAN single point (6 atoms, 100 k-points): 4 s on 4 vCPUs (AMD EPYC).", "Our DFT code, HSE06 single point (6 atoms, 108 k-points): 10 s on 16 vCPUs (AMD EPYC).", "Our DFT code, r²SCAN single point with band energies (6 atoms, 216 k-points, bands at 4 k-points): 6 s on 4 vCPUs (AMD EPYC).", "Our DFT code, r²SCAN DFPT Γ-point phonons, permittivity and Born charges with their ground state (6 atoms, 150 k-points, further k-points of its own for the field's response): 30 s on 4 vCPUs (AMD EPYC).", "pydefect, finite-size charge corrections, 58 runs: 2 to 3 s each on 4 vCPUs, summing to 2.2 min.", "Its runs, timed or not, include those on the perfect crystal, and the semilocal search for the defect's structures."]}}